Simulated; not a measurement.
{"subject": "Segregation of Ga to the coincidence interface of Cu(111) with bcc Ta(110)", "series": ["Guests at the coincidence interface of Cu(111) with bcc Ta(110), in which the guest changes", "Ga at the interfaces of Cu (fcc), in which the other material or the faces that meet changes"], "method": "Plane-wave PAW r²SCAN, at a cutoff of 450 eV, with no spin–orbit coupling, zero-point energy or entropy. The periodic cell has 138 sites and one guest for every 0.78 nm² of the interface, 8.8 Å from its images. Its size is fixed, and its second interface, whose atoms are held, is 14.7 Å away across the Cu. The learned potential PET-MAD proposed forms at the interface from 43 starts. r²SCAN relaxed 10 of those forms, mostly the likeliest to be lowest. The perfect crystal, in a cell of 108 sites, was searched likewise. The starts had the guest both on sites and in holes, and an atom that it replaces goes to the perfect crystal. A guest beside a vacancy wasn't tried, and a large one may lie lower there. Nor was it tried on the sites of the Ta or inside that, where it may lie lower. Relaxations ran to 0.015 eV/Å, looser than the program's default, on 5 k-points with a Gaussian smearing of 0.25 eV. Each energy is a single point on 31 k-points, at a smearing of 0.15 eV, with a search for lower electronic states, extrapolated to no smearing. In those the program solves a few k-points and interpolates to the rest, which isn't its default, and the search's trials take a coarser mesh. The other cells' meshes are about as dense. The other methods are such single points on r²SCAN's lowest structures, scaled to their own volume of Cu: PBEsol (360 eV, lengths × 0.9964) and RPBE (360 eV, lengths × 1.0269). Neighbours are an element's atoms up to 1.25 times as far as its nearest. A segregation energy is a form's energy less that of the guest's lowest form in the perfect crystal, so a negative one means that the interface binds it. Whether the guest would dissolve or precipitate isn't tested.", "known_errors": "In our tests on 6 cases at interfaces, twice the area moved the lowest segregation energy by 0.04 eV on average (8% of the mean size, and at most 0.11 eV), and the change in the work of separation by 0.07 eV on average (8% of the mean size, and at most 0.18 eV). Harder searches on other potentials found a form over 0.05 eV lower, in the bulk or at the interface, in none of 20 random cases, and on the faces in 4 of 20. None of those tests had a compound wire or SiO2. ", "lab_check": "Too few measurements could be compared to pass or fail our segregation energies at interfaces. Against the only one, a loosely measured enthalpy at Al's interface with Al₂O₃, r²SCAN bound the guest too weakly, by 57% of the measured size.", "clean_interface": {"method": "r²SCAN", "surface_cells_of_wire_and_partner": [14, 10], "angle_between_their_shortest_lattice_vectors_deg": 10.2, "wire_strain_percent": 0, "partner_principal_strains_percent": [3.1, -2.7], "wire_thickness_A": 14.7, "partner_thickness_A": 9.2, "wire_atoms_in_a_full_layer": 14, "wire_atoms_added_at_the_interface": 0, "wires_outer_layers": [{"atoms": 14, "spacing_from_the_partners_first_layer_A": 2.31}], "pairs_across_the_interface": {"Cu-Ta": {"shortest_A": 2.53, "within_3.62_A": {"pairs_per_nm2": 58.1, "mean_A": 2.99}}}, "work_of_separation_J_m2": 3.49, "work_of_parting_one_layer_within_the_wire_J_m2": 3.08, "found_by": "learned potentials' searches over translations and the number of the wire's atoms, with the lowest forms relaxed in r²SCAN. The orientation and termination were chosen, and the interface was kept sharp."}, "in_the_perfect_crystal": [{"form": "in place of Cu", "r²SCAN": {"site_without_the_guest": {"neighbours": "12 Cu at a mean 2.53 Å", "Voronoi_volume_A3": 11.4}, "guest_to_neighbours_A": {"Cu": [2.55, 2.55, 2.55, 2.55, 2.55, 2.55, 2.55, 2.55, 2.55, 2.55, 2.55, 2.55]}, "guest_Voronoi_volume_A3": 11.7, "largest_move_of_the_host_A": 0.02, "guest_Bader_charge_e": 0.27}}], "at_the_interface": [{"form": "in place of Cu, 1.0 Å from the plane", "such_places_per_nm2": 1.29, "r²SCAN": {"site_without_the_guest": {"neighbours": "9 Cu at a mean 2.58 Å and 3 Ta at a mean 2.84 Å", "Voronoi_volume_A3": 12.9}, "guest_to_neighbours_A": {"Cu": [2.49, 2.49, 2.5, 2.52, 2.52, 2.6, 2.66, 2.75, 2.83], "Ta": [2.74, 2.87, 3.03]}, "guest_Voronoi_volume_A3": 13.2, "largest_move_of_the_host_A": 0.06, "guest_Bader_charge_e": -0.04, "segregation_energy_eV": -0.19}}, {"form": "in place of Cu, 1.0 Å from the plane", "such_places_per_nm2": 1.29, "r²SCAN": {"site_without_the_guest": {"neighbours": "9 Cu at a mean 2.58 Å and 3 Ta at a mean 2.84 Å", "Voronoi_volume_A3": 13.0}, "guest_to_neighbours_A": {"Cu": [2.49, 2.49, 2.51, 2.53, 2.55, 2.61, 2.63, 2.74, 2.85], "Ta": [2.74, 2.87, 3.01]}, "guest_Voronoi_volume_A3": 13.3, "largest_move_of_the_host_A": 0.09, "guest_Bader_charge_e": -0.05, "segregation_energy_eV": -0.18}}, {"form": "in place of Cu, 1.0 Å from the plane", "such_places_per_nm2": 1.29, "r²SCAN": {"site_without_the_guest": {"neighbours": "9 Cu at a mean 2.60 Å and 4 Ta at a mean 2.97 Å", "Voronoi_volume_A3": 13.2}, "guest_to_neighbours_A": {"Cu": [2.49, 2.51, 2.52, 2.52, 2.6, 2.63, 2.69, 2.72, 2.85], "Ta": [2.69, 2.98, 3.06, 3.27]}, "guest_Voronoi_volume_A3": 13.5, "largest_move_of_the_host_A": 0.1, "guest_Bader_charge_e": -0.05, "segregation_energy_eV": -0.18}}, {"form": "in place of Cu, 1.0 Å from the plane (the roomiest site)", "such_places_per_nm2": 1.29, "r²SCAN": {"site_without_the_guest": {"neighbours": "9 Cu at a mean 2.60 Å and 4 Ta at a mean 2.98 Å", "Voronoi_volume_A3": 13.2}, "guest_to_neighbours_A": {"Cu": [2.49, 2.5, 2.54, 2.55, 2.6, 2.64, 2.68, 2.69, 2.82], "Ta": [2.7, 2.98, 3.07, 3.24]}, "guest_Voronoi_volume_A3": 13.5, "largest_move_of_the_host_A": 0.13, "guest_Bader_charge_e": -0.05, "segregation_energy_eV": -0.17}}, {"form": "in place of Cu, 1.1 Å from the plane", "such_places_per_nm2": 1.29, "r²SCAN": {"site_without_the_guest": {"neighbours": "9 Cu at a mean 2.55 Å and 3 Ta at a mean 2.89 Å", "Voronoi_volume_A3": 12.6}, "guest_to_neighbours_A": {"Cu": [2.43, 2.48, 2.5, 2.54, 2.55, 2.56, 2.61, 2.72, 2.73], "Ta": [2.75, 2.83, 3.09]}, "guest_Voronoi_volume_A3": 12.9, "largest_move_of_the_host_A": 0.12, "guest_Bader_charge_e": -0.03, "segregation_energy_eV": -0.15}}, {"form": "in place of Cu, 1.1 Å from the plane", "such_places_per_nm2": 1.29, "r²SCAN": {"site_without_the_guest": {"neighbours": "9 Cu at a mean 2.55 Å and 3 Ta at a mean 2.89 Å", "Voronoi_volume_A3": 12.7}, "guest_to_neighbours_A": {"Cu": [2.44, 2.48, 2.5, 2.52, 2.56, 2.58, 2.59, 2.73, 2.76], "Ta": [2.76, 2.83, 3.07]}, "guest_Voronoi_volume_A3": 13.0, "largest_move_of_the_host_A": 0.16, "guest_Bader_charge_e": -0.03, "segregation_energy_eV": -0.12}}, {"form": "in place of Cu, 3.4 Å from the plane (the tightest site)", "such_places_per_nm2": 1.29, "r²SCAN": {"site_without_the_guest": {"neighbours": "12 Cu at a mean 2.52 Å", "Voronoi_volume_A3": 11.2}, "guest_to_neighbours_A": {"Cu": [2.47, 2.49, 2.5, 2.5, 2.5, 2.54, 2.54, 2.55, 2.56, 2.57, 2.58, 2.63]}, "guest_Voronoi_volume_A3": 11.5, "largest_move_of_the_host_A": 0.1, "guest_Bader_charge_e": 0.27, "segregation_energy_eV": 0.04}}], "lowest_form": {"segregation_energy_eV": {"r²SCAN": -0.19, "PBEsol": -0.14, "RPBE": -0.17}, "agreement": "The methods agree on the sign. In r²SCAN, PBEsol and RPBE the interface binds the guest. They span 0.05 eV, or 26% of the largest."}, "cohesion": {"method": "The cell is parted between its two materials by 13 Å of vacuum, with a dipole correction, and relaxed. The change in the work of separation is the guest's energy on the faces less that in its lowest form at the interface (Rice and Wang's measure), so a positive one strengthens it and a negative one embrittles it. This is ideal brittle parting, with no plasticity, and it matters only as far as the guest gathers there. r²SCAN relaxed 3 of the potential's forms on the faces. The two materials stay joined at the cell's second interface.", "lab_check": "This sort missed its lab check, of the sign of a guest's effect on adhesion. With the guest in the lowest form that counted on either face, r²SCAN (in some cases r²SCAN+rVV10) had the right sign in 12 of 13 cases where it lowers a measured adhesion, and in 6 of 11 where it raises one (3 of 11 before we found values on oxides' faces unsound, and stopped counting them). With the guest kept on the wire's face those were 9 of 13 and 9 of 11. Most of the measurements are loose, and a bare face can be far more reactive than a real one.", "doubts": ["Some of these results are doubtful; see the notes after them."], "with_the_guest_on_the_face_of_the_wire": {"form": "in place of Cu, 0.2 Å beyond the outermost plane of the face of Cu", "r²SCAN": {"site_without_the_guest": {"neighbours": "9 Cu at a mean 2.52 Å"}, "guest_to_neighbours_A": {"Cu": [2.54, 2.54, 2.54, 2.54, 2.54, 2.54, 2.69, 2.69, 2.7]}, "largest_move_of_the_host_A": 0.05, "guest_Bader_charge_e": 0.19, "change_in_work_function_eV": 0.01, "segregation_energy_eV": -0.47}, "change_in_work_of_separation_eV_per_guest": {"r²SCAN": -0.28, "PBEsol": -0.31, "RPBE": -0.19}, "at_this_coverage": {"r²SCAN": {"J_m2": -0.06, "percent_of_the_clean_work": -1.7}}, "agreement": "The methods agree on the sign. In r²SCAN, PBEsol and RPBE it lowers the work of separation of the interface. They span 0.12 eV, or 39% of the largest."}, "with_the_guest_on_the_face_of_the_other_material": {"form": "added, 1.8 Å beyond the outermost plane of the face of Ta", "r²SCAN": {"guest_to_neighbours_A": {"Ta": [2.59, 2.59, 2.87, 2.87]}, "largest_move_of_the_host_A": 0.15, "guest_Bader_charge_e": -0.44, "change_in_work_function_eV": -0.15, "segregation_energy_eV": -0.06}, "change_in_work_of_separation_eV_per_guest": {"r²SCAN": 0.14, "PBEsol": 0.21}, "at_this_coverage": {"r²SCAN": {"J_m2": 0.03, "percent_of_the_clean_work": 0.8}}}, "notes_on_the_results": {"doubts": ["The clean Cu parts more easily within itself, so this isn't where the joint would break, and its own atoms may also gain by staying on the other face."]}}, "structure": {"about": "The lowest form at the interface, relaxed in r²SCAN, in Å, from the guest outwards. The interface is normal to z.", "cell": [[7.585, 4.379, 0.0], [-2.528, 8.758, 0.0], [0.913, 1.747, 23.986]], "atoms": "Ga 0.00 0.00 0.00; Cu 2.48 -0.18 -0.06; Cu 1.16 2.21 -0.04; Cu -1.17 -2.21 0.05; Cu -1.53 2.00 -0.04; Cu 1.18 0.65 -2.13; Cu -1.39 0.59 -2.12; Cu -0.07 -1.56 -2.15; Ta -1.49 0.08 2.29; Cu 1.32 -2.41 -0.19; Cu -2.83 -0.18 0.05; Ta 0.75 -1.65 2.22; Ta 1.78 0.96 2.25; Ta -0.45 2.73 2.22; Cu -0.12 2.80 -2.19; Cu 2.46 -1.55 -2.25; Cu -2.64 -1.59 -2.07; Cu 3.61 2.01 0.02; Cu -0.14 4.22 -0.14; Ta -2.53 -2.56 2.27; Cu 2.43 2.83 -2.15; Cu 3.70 0.63 -2.14; Cu 3.78 -2.21 -0.15; Cu -0.12 1.34 -4.23; Cu 1.14 -0.83 -4.24; Cu -2.60 2.80 -2.33; Cu -3.91 2.18 -0.34; Cu -1.39 -0.85 -4.20; Cu -0.01 -4.51 -0.37; Cu -3.89 0.62 -2.23; Cu -1.35 -3.71 -2.23; Cu 1.21 -3.75 -2.33; Ta 0.14 0.52 4.55; Ta 4.05 -0.79 2.21; Ta -3.77 1.80 2.16; Ta -0.26 -4.29 2.15; Cu 2.34 4.41 -0.16; Cu -2.46 -4.36 -0.05; Cu 2.41 1.35 -4.21; Ta 2.82 3.55 2.22; Ta -0.87 -2.11 4.53; Cu -2.62 1.33 -4.30; Cu -0.11 -3.01 -4.29; Ta 2.42 -1.23 4.51; Ta -2.13 2.28 4.49; Ta -3.14 -0.35 4.55; Ta 1.16 3.15 4.51; Cu 1.16 5.03 -2.24; Cu 1.17 3.54 -4.26; Cu 3.68 -0.82 -4.29; Cu -1.34 3.54 -4.34; Ta 0.54 5.35 2.18; Cu 2.45 -3.01 -4.33; Cu -3.90 -0.85 -4.24; Cu -2.65 -3.03 -4.23; Ta 3.44 1.40 4.55; Ta 1.41 -3.85 4.46; Cu -0.14 -0.12 -6.29; Cu 1.14 2.08 -6.30; Cu 2.40 -0.11 -6.30; Ta -1.87 -4.74 4.48; Cu 1.15 -2.30 -6.33; Cu -1.36 2.08 -6.37; Cu -2.63 -5.89 -2.28; Cu -1.40 -2.31 -6.30; Cu -2.65 -0.12 -6.33; Cu -1.36 -5.20 -4.32; Ta -1.50 0.10 6.87; Ta 0.78 -1.66 6.83; Ta 1.79 0.96 6.87; Ta -0.48 2.72 6.82; Cu 2.44 5.74 -4.29; Ta 2.17 5.77 4.47; Cu -0.08 4.28 -6.38; Cu 3.70 -2.29 -6.37; Ta -2.51 -2.53 6.86; Cu -3.88 2.09 -6.37; Cu -3.93 -2.31 -6.29; Cu -0.09 -4.49 -6.36; Ta 4.07 -0.78 6.81; Ta -3.78 1.84 6.80; Cu 2.42 4.28 -6.33; Ta -0.23 -4.29 6.79; Cu -2.64 -4.49 -6.33; Ta 2.80 3.59 6.85; Cu 1.11 0.61 -8.33; Cu -0.15 -1.59 -8.34; Cu -1.39 0.62 -8.41; Ta 0.53 5.35 6.79; Cu 2.41 -1.59 -8.37; Cu -0.11 2.82 -8.44; Cu -2.67 -1.59 -8.36; Cu 3.66 0.60 -8.34; Cu 2.39 2.82 -8.36; Ta 0.14 0.52 9.15; Cu -2.63 2.81 -8.45; Cu -1.38 -3.78 -8.37; Cu 1.16 -3.77 -8.42; Cu -3.91 0.63 -8.42; Ta -0.84 -2.10 9.12; Ta 2.45 -1.24 9.12; Ta -2.14 2.32 9.10; Ta -3.15 -0.30 9.17; Ta 1.13 3.15 9.11; Cu 1.17 5.01 -8.47; Ta 3.47 1.39 9.18; Ta -1.11 4.92 9.09; Ta -1.86 -4.72 9.07; Cu 1.10 -0.86 -10.34; Cu -1.38 -0.88 -10.42; Cu -0.11 1.36 -10.48; Cu -2.63 -5.95 -8.43; Cu 2.37 1.36 -10.33; Cu -0.15 -3.06 -10.42; Cu -2.65 1.33 -10.51; Ta 2.15 5.79 9.07; Cu 3.65 -0.89 -10.43; Cu -2.65 -3.10 -10.37; Cu -3.93 -0.83 -10.42; Cu -1.40 3.51 -10.54; Cu 1.16 3.57 -10.56; Cu 2.38 -3.06 -10.52; Cu -0.57 -0.65 11.48; Cu 0.81 1.66 11.47; Cu 1.91 -0.47 11.53; Cu -1.66 1.50 11.50; Cu 0.74 -2.67 11.39; Cu -1.40 -5.23 -10.53; Cu -5.18 1.37 -10.59; Cu -1.92 -2.88 11.38; Cu -0.45 3.71 11.37; Cu -2.99 -0.65 11.68; Cu -4.09 1.70 11.29; Cu 4.38 -0.66 11.29; Cu 2.19 3.89 11.37; Cu 3.22 1.66 11.69; Cu -2.91 3.90 11.31; Cu 0.69 5.90 11.31"}, "run_times": ["relaxations with the learned potential PET-MAD, which propose the guest's sites, 3 runs (108 to 138 atoms): 118 to 235 s each on 16 vCPUs (AMD EPYC).", "r²SCAN relaxation, 16 runs (108 to 138 atoms): 95 to 922 s each on 8 vCPUs (AMD EPYC, Intel Xeon).", "r²SCAN single point, with a search for lower electronic states, in the DFT code, 9 runs (108 to 138 atoms): 354 to 2,165 s each on 16 vCPUs (AMD EPYC, AMD EPYC 9755, Intel Xeon).", "PBEsol stresses of the perfect crystal, for its lattice, in the DFT code (1 atoms): 4 s on 16 vCPUs (AMD EPYC).", "PBEsol single point, with a search for lower electronic states, in the DFT code, 2 runs (108 atoms): 319 to 649 s each on 8 vCPUs (AMD EPYC, Intel Xeon).", "RPBE stresses of the perfect crystal, for its lattice, in the DFT code (1 atoms): 5 s on 16 vCPUs (AMD EPYC).", "RPBE single point, with a search for lower electronic states, in the DFT code, 2 runs (108 atoms): 466 to 507 s each on 8 vCPUs (AMD EPYC).", "r²SCAN single point, with a search for lower electronic states, in the DFT code (138 atoms): 59 s on one H200.", "PBEsol single point, with a search for lower electronic states, in the DFT code, 5 runs (138 to 139 atoms): 27 to 37 s each on one H100.", "RPBE single point, with a search for lower electronic states, in the DFT code, 4 runs (138 to 139 atoms): 28 to 38 s each on one H100.", "r²SCAN relaxation (138 atoms): 17 s on one H200.", "r²SCAN relaxation, 4 runs (138 to 139 atoms): 14 to 17 s each on one H100.", "r²SCAN single point, with a search for lower electronic states, in the DFT code, 3 runs (138 to 139 atoms): 87 to 101 s each on one H100.", "RPBE single point, with a search for lower electronic states, in the DFT code (138 atoms): 44 s on one H200."]}